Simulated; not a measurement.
{"formula": "Ca4TiSn3Si4O20", "space_group": "P-1", "property": "orbital make-up of the electronic states", "method": {"name": "r²SCAN, with Löwdin's projections of the states", "program": "our DFT code", "known_error": "In our tests on 61 crystals, our DFT code and VASP agreed within 0.05 eV on a centre and 1 point on a share nine times in ten, but another choice of orbitals often changes a share by 10 to 60% of itself, and typically moves a centre by 0.1 eV, or by 0.3 for an early metal's d and 0.7 for a metal's p."}, "notes": ["Our DFT code projects the states on free atoms' orbitals, made orthogonal by Löwdin's method, and our own script averages over energy, so counts and shares are approximate.", "A shell's centre is the mean energy of the middle 80% of its filled states, over all its element's atoms, and its marks are the means around their 10% and 90% points. Its count includes its share of the bonds, so a formally empty shell has one too.", "What a shell has below the lowest energy that is counted, as in the 2s bands of N, O and F, is left out, so its count can be short.", "Energies are from the valence-band top, and states are counted down to −12 eV, or −17 for Sn 5s. A shell may have gaps between its marks, so its centre is a mean and needn't be a level. Weight in a distant band can pull a mark far out, and the centre too.", "The shares of the highest filled and the lowest empty state are means over any states that are degenerate with them. Those within 0.3 eV can differ, since a flatter band nearby can outweigh that state.", "The rest of the states lies in shells that aren't named, such as most elements' outer s, or in no orbital, as between the atoms. Most metals' empty p shells aren't projected on, so their neighbours' counts and shares take in part of that weight.", "The empty d shell of Ca is projected on for the shares, and not for the counts.", "The d shell of Ca is wide enough to take in part of the neighbours' states, so its weight in the filled states can be too high.", "These states are calculated without spin–orbit coupling, which would split Sn 5p.", "The remaining notes are on the crystal's structure and ground state.", "In a wide-gap oxide of Ti, V, Nb, Ta, Mo or W, the gap in r²SCAN is typically 0 to 15% below the measured edge of absorption, by our tests."], "values": {"filled_shells": {"Ti 3d": {"electrons_per_atom": 1.9, "centre_eV": -2.94, "lower_mark_eV": -5.0, "upper_mark_eV": -1.0}, "Sn 5s": {"electrons_per_atom": 0.6, "centre_eV": -6.69, "lower_mark_eV": -9.3, "upper_mark_eV": -3.8}, "Sn 5p": {"electrons_per_atom": 0.9, "centre_eV": -4.09, "lower_mark_eV": -6.0, "upper_mark_eV": -1.9}, "Si 3p": {"electrons_per_atom": 0.9, "centre_eV": -3.89, "lower_mark_eV": -5.1, "upper_mark_eV": -2.1}, "O 2p": {"electrons_per_atom": 5.1, "centre_eV": -2.19, "lower_mark_eV": -5.1, "upper_mark_eV": -0.5}}, "shares_within_0.3_eV_of_the_valence_band_top_percent": {"O 2p": 96, "Ca 3d": 1, "Ti 3d": 1, "the rest": 2}, "shares_within_0.3_eV_of_the_conduction_band_bottom_percent": {"Ti 3d": 83, "O 2p": 12, "Si 3p": 1, "Ca 3d": 1, "Sn 5s": 1, "the rest": 2}, "shares_of_the_highest_filled_state_percent": {"O 2p": 95, "Ti 3d": 2, "Ca 3d": 1, "the rest": 2}, "shares_of_the_lowest_empty_state_percent": {"Ti 3d": 84, "O 2p": 11, "Si 3p": 1, "Ca 3d": 1, "the rest": 3}}, "structure": {"cell": {"a": 6.658, "b": 7.944, "c": 7.902, "alpha": 67.85, "beta": 86.32, "gamma": 86.91}, "sites": [["Ca", "2i", 0.1036, 0.5569, 0.223], ["Ca", "2i", 0.373, 0.9601, 0.2853], ["Ti", "1a", 0, 0, 0], ["Sn", "1h", 0.5, 0.5, 0.5], ["Sn", "2i", 0.2491, 0.7506, 0.7521], ["Si", "2i", 0.1252, 0.1924, 0.5571], ["Si", "2i", 0.3745, 0.3048, 0.9438], ["O", "2i", 0.03, 0.2343, 0.3591], ["O", "2i", 0.0423, 0.8577, 0.2705], ["O", "2i", 0.1196, 0.8013, 0.9593], ["O", "2i", 0.2071, 0.473, 0.9015], ["O", "2i", 0.2135, 0.3899, 0.5326], ["O", "2i", 0.2704, 0.1128, 0.9724], ["O", "2i", 0.2952, 0.0277, 0.5956], ["O", "2i", 0.3768, 0.7119, 0.5386], ["O", "2i", 0.4508, 0.6505, 0.2225], ["O", "2i", 0.472, 0.264, 0.14]], "relaxed_in": "r²SCAN", "starting_structure": "a calculated one from the Materials Project"}, "ground_state": {"method": "r²SCAN", "program": "our DFT code", "energy_above_hull_meV_per_atom": 1, "magnetic_order": "none"}, "run_times": {"this_property": ["Our DFT code, r²SCAN single point with density of states, 2 runs (32 atoms, 4×4×4 k-mesh, 576-point k-mesh for the density of states): 2.0 to 2.1 min each on 16 vCPUs (AMD EPYC).", "Of these, the runs added for the analysis of the shells (methods run: r²SCAN) used 33 vCPU-minutes.", "Of these, the runs added for the analysis of the band edges (methods run: r²SCAN) used 32 vCPU-minutes.", "A calculation may also rest on runs that weren't added for it."]}}